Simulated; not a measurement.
{"formula": "Y2FeSi2", "space_group": "C2/m", "property": "magnetic moments under pressure", "method": {"name": "r²SCAN, from cells of slightly less and more volume with the shape and atoms relaxed, at 0 K", "program": "dft", "known_error": "In our tests of r²SCAN on three strongly magnetic metals, the net moment's fall with pressure was within 12% of the measured one in two of them, but three times too small in YFe₂, and in 29 crystals whose d ln m/d ln V was 1 or more, another meta-GGA found no magnetic order in half, and typically differed by a factor of two in the rest."}, "notes": ["The remaining notes are on the crystal's structure and ground state.", "r²SCAN puts the magnetic metals Cr, Fe and Co too low in energy beside many of their compounds, so one that has been made can seem unstable, most of all where that element is among its competing phases.", "r²SCAN can give a metal moments that are too large, or that the real one lacks, and can choose the wrong order."], "caution": "The crystal's structure or ground state is in some doubt; see the notes after the results.", "structure": {"cell": {"a": 10.553, "b": 4.173, "c": 10.062, "beta": 118.56}, "sites": [["Y", "4i", 0.0016, 0, 0.3275], ["Y", "4i", 0.1886, 0, 0.1076], ["Fe", "4i", 0.2742, 0, 0.6321], ["Si", "4i", 0.3498, 0, 0.4358], ["Si", "4i", 0.4944, 0, 0.1207]], "relaxed_in": "r²SCAN", "starting_structure": "a calculated one from the Materials Project"}, "values": {"log_moment_slope_with_log_volume": 1.01, "hydrostatic_bulk_modulus_GPa": 92.2}, "ground_state": {"method": "r²SCAN", "program": "dft", "energy_above_hull_meV_per_atom": 23, "magnetic_order": "antiferromagnetic"}, "notes_on_the_results": {"notes": ["With 2% less and more volume (steps of 0.02 in ln V), and the shape and atoms relaxed, in the same magnetic order, the pressure changes by +1.92 and −1.77 GPa, which is a bulk modulus of 92.2 GPa. Each 1% of volume changes a by 0.41%, b by 0.27% and c by 0.31%, and the angles too.", "The integral of the spin density's size, which is 0.65 μB per atom, changes by −2.12% when squeezed and by +1.94% when stretched, so d ln m/d ln V is 1.01.", "The remaining notes are on the crystal's structure and ground state.", "In its magnetic order, a distortion shifts atoms by up to 0.03 Å, which is averaged out in the structure that is given."]}, "run_times": {"this_property": ["r²SCAN relaxation in a fixed cell, 9 runs (20 atoms, 270 k-points, spin-polarised): from 91 s (3 steps) to 2.5 min (5 steps) on 16 vCPUs, summing to 19 min."]}}